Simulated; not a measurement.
{"formula": "CuFeO2", "space_group": "R-3m", "property": "the optical frequencies, with the atoms that move in each", "method": {"name": "lattice dynamics at Γ, starting from the crystal as relaxed in revPBE+D3", "program": "our DFT code", "run_in": "revPBE+D3", "as_run": ["Our DFT code calculated the vibrations at Γ by perturbation theory in revPBE+D3, for the relaxed crystal, in its magnetic order and averaged over that order's domains."], "in_general": "The harmonic frequencies at the zone centre of the primitive cell are calculated in the ground state's own method and magnetic order, for a metal or an insulator. They leave out the longitudinal shift, anharmonicity and the rest of the zone, so they can't show that a crystal is stable. Against 15 or more crystals' measurements, r²SCAN's and HSE06's highest frequency was typically 2 or 3% off, more if soft. Our DFT code gives the force constants, or VASP the forces on displaced atoms, from which our own scripts take them. The scripts impose the crystal's symmetry and the acoustic sum rule, and find the modes."}, "notes": ["Our DFT code calculated the vibrations at Γ by perturbation theory in revPBE+D3, for the relaxed crystal, in its magnetic order and averaged over that order's domains."], "values": {"lowest_optical_vibration_at_Γ_in_cm⁻¹": 110, "highest_vibration_at_Γ_without_the_longitudinal_shift_in_cm⁻¹": 632}, "structure": {"cell": {"a": 3.02, "c": 17.251}, "sites": [["Cu", "3a", 0, 0, 0], ["Fe", "3b", 0, 0, 0.5], ["O", "6c", 0, 0, 0.1063]], "relaxed_in": "revPBE+D3", "starting_structure": "a measured one from the Crystallography Open Database"}, "notes_on_the_results": {"notes": ["Optical vibrations at Γ in cm⁻¹, each with the element that has the largest share of its kinetic energy: 110 (×2, 55% Cu), 276 (×2, 75% O), 296 (×2, 100% O), 303 (61% Fe), 591 (75% O), 632 (100% O). In a polar crystal these are the transverse frequencies.", "Each element's frequency in cm⁻¹, if one of its atoms moved in every primitive cell, all in step, with the other atoms held, as a root mean square over sites and directions: Cu 210, Fe 187 and O 399. That leaves out the forces between an atom and its own copies, the nearest 3.0 Å away, so an atom that moved alone could be far faster. The root mean square of all the frequencies at Γ, with the three acoustic ones as zero, is 315 cm⁻¹."]}, "run_times": {"this_calculation": ["Our DFT code, revPBE+D3 DFPT Γ-point phonons with their ground state (16 atoms, 192 k-points, spin-polarised): 29 min on 16 vCPUs (Intel Xeon)."]}}